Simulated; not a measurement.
{"formula": "Ag3SBr", "space_group": "Cmcm", "property": "refractive index and optical absorption", "method": {"name": "r²SCAN by independent particles, moved to HSE06's gap, without excitons, local fields, phonons or spin–orbit coupling", "program": "dft", "known_error": "In our tests on 54 crystals with direct gaps over 1.2 eV, it missed the refractive index measured below the gap by 3% on average, while Abbe numbers were about a quarter too high, and absorption near the edge was often only half the measured."}, "notes": ["The onsets share the error of HSE06's gap. In our tests on 80 compounds of Cu or Ag, HSE06 missed the measured gap by 0.35 eV on average, and was usually too narrow.", "The remaining notes are on the crystal's structure and ground state.", "r²SCAN puts Cu's and Ag's filled d levels too high, so such a compound's gap is typically 0.6 to 1.1 eV too narrow, and can close."], "caution": "Some of these results are doubtful; see the notes after them.", "values": {"refractive_index_at_long_wavelengths": 2.47, "electronic_permittivity": 6.12, "refractive_index_at_589_nm": 2.62, "refractive_index_at_589_nm_by_polarisation": {"along a": 2.6, "along b": 2.6, "along c": 2.66}, "birefringence_at_long_wavelengths": 0.067, "birefringence_at_589_nm": 0.059, "abbe_number": null, "onset_of_direct_absorption_at_1_per_μm_eV": 1.53, "onset_above_band_gap_eV": 0.17, "onset_of_direct_absorption_at_10_per_μm_eV": 3.19, "direct_absorption_at_589_nm_per_μm": 2.6, "efficiency_of_an_ideal_solar_cell_0.5_μm_thick_by_direct_absorption_percent": 25.9}, "structure": {"cell": {"a": 9.629, "b": 9.574, "c": 9.78}, "sites": [["Ag", "8e", 0.1718, 0, 0], ["Ag", "8f", 0, 0.2945, -0.048], ["Ag", "8g", 0.2201, 0.2828, 0.25], ["S", "8d", 0.25, 0.25, 0], ["Br", "4c", 0, 0.4925, 0.25], ["Br", "4c", 0, 1.0099, 0.25]], "relaxed_in": "r²SCAN", "starting_structure": "a calculated one from the Materials Project"}, "ground_state": {"method": "r²SCAN", "program": "dft", "energy_above_hull_meV_per_atom": 33, "magnetic_order": "none"}, "notes_on_the_results": {"notes": ["Every transition is moved up by 0.61 eV, which makes the least direct gap 1.37 eV, as in HSE06. That is also its band gap, to within 0.02 eV.", "The transition across r²SCAN's least direct gap, at Γ, is weak: its Kane energy 2|p|²/m is 0.14 eV, as a mean over polarisations (0.00 along a, 0.43 along b and 0.00 along c). The first transition at that point whose mean Kane energy is 1 eV or more lies 0.13 eV higher.", "Some polarisation reaches 1 per μm at 1.51 eV, and at 2.19 eV all of them do, a spread of 0.68 eV. By axis, it is first reached at 1.51 eV along a, 2.19 eV along b and 1.57 eV along c.", "Up to 8 eV, the mean ε₂, smoothed by 0.1 eV, has a peak of 6.5 at 4.8 eV.", "Light of 589 nm lies above the direct gap, so the index there is the real part of a complex one, which we haven't tested and which can change fast with the wavelength. The mean index rises by 0.0906 from 656 to 486 nm, for an Abbe number of 17.9, which doesn't count, since the crystal absorbs at or near those wavelengths.", "Sunlight (AM1.5G) offers 34.3 mA/cm² above the band gap of 1.36 eV, of which a film 500 nm thick on a mirror, with no reflection at its front, absorbs 26.6. With only the radiative loss of a perfect absorber with that gap, a film's efficiency would be 25.9%.", "Spin–orbit coupling, which is left out, narrows the band gap by 0.06 eV, and may move the onsets by as much.", "The remaining notes are on the crystal's structure and ground state.", "The crystal's relaxation moved far from the starting structure.", "Another structure of this formula, one from the Materials Project in space group Fmm2, lies 17 meV per atom below the crystal."]}, "run_times": {"this_property": ["HSE06 single point (20 atoms, 32 k-points): 40 s on 16 vCPUs (AMD EPYC).", "r²SCAN single point with independent-particle optics (20 atoms, 72 k-points, 36-point k-mesh for the optics, 224 bands, k·p interpolation between the k-points): 2.5 min on 4 vCPUs (AMD EPYC).", "r²SCAN single point with independent-particle optics (20 atoms, 72 k-points, 1 k-point for the optics, 29 empty bands): 44 s on 4 vCPUs (AMD EPYC).", "Together these used 24 vCPU-minutes."]}}